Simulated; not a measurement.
{"material": "amorphous SiO₂/largely crystalline HfO₂ with an oxide layer of 50% Ge and 50% Nb", "family": "dipole layers between amorphous silica and largely crystalline hafnia", "design": {"dopant": "Nb", "codopant": "Ge", "share": 50}, "added_cations_1e14_per_cm2": {"Ge": 3.63, "Nb": 3.63}, "method": "Learned potentials made this structure. NEP89 quenched the two films, and PET-MAD relaxed them, and then, with every mass set to 25 u, melted the middle of the stack at 5000 K, held it at 3200 K for 4.5 ps, cooled it to 1400 K in 9 ps and then to 100 K, and relaxed it. r²SCAN at 500 eV (PAW, Γ point, dipole correction) then relaxed it for up to 12 steps, towards 0.12 eV/Å. Atoms tagged 0 stayed where the potentials put them, and those tagged 2 moved as one body. The undoped stacks' and crystalline oxides' values were calculated beforehand in the DFT code, with the same PAW files. A threshold shift is the vacuum step of a blank, which is the same stack with a layer of HfO₂, less this stack's.", "check_against_measurements": "This method missed its check: for six elements, differences between mean shifts were 0.32 V off, where 0.25 was allowed and predicting no change gives 0.44. That supports a large change's direction, and not its size. The other quantities are unchecked. No measured shift was compared for Ge. No measured shift was compared for Nb.", "limits": "There is no silicon channel, gate metal or fixed charge, and the layer was put at the interface by hand. The potentials have no explicit long-range electrostatics. PET-MAD's energies favour large dipoles more than r²SCAN's do, so it probably exaggerates differences between layers. The slab's free faces can set its gap. The melt's height is fixed by an assumed volume for each oxide, which the added thickness mostly repeats.", "note": "This is one small glass. Its step scatters from glass to glass by 0.6 to 1.2 V, depending on the layer, so only the mean of many is a prediction. A state's shares are as the DFT code divides it among the atoms, and another division would give other shares.", "zero_of_the_shifts": "The blank only adds HfO₂ to HfO₂, which should shift nothing, yet its vacuum step lies 0.26 ± 0.05 V from that of the stack with no layer, for an unknown cause. So the zero of these shifts is unsure by about that much, and those from the blank were mostly more negative than the measured ones. This layer's mean shift is negative from the blank and positive from the stack with no layer, so the calculation doesn't show which way it moves a threshold.", "threshold_shift_of_all_cells_V": {"mean": -0.135, "standard_error": 0.064, "cells": 125, "mean_from_the_stack_with_no_layer": 0.124}, "r2SCAN": {"vacuum_step_hafnia_less_silica_eV": -2.598, "slab_gap_eV": 2.464, "highest_filled_state_shares": {"Si": 0.04, "O": 0.94, "Hf": 0.02, "Nb": 0.0, "Ge": 0.0}, "lowest_empty_state_shares": {"Si": 0.0, "O": 0.33, "Hf": 0.09, "Nb": 0.57, "Ge": 0.0}, "threshold_shift_V": 1.18, "largest_force_left_eV_per_angstrom": 0.201, "dopants": {"Ge": {"effective_coordination_number": 4.18, "oxygen_bond_angstrom": 1.786, "share_of_its_oxygens_on_Si": 0.06, "share_of_its_oxygens_on_Hf": 0.82}, "Nb": {"effective_coordination_number": 4.53, "oxygen_bond_angstrom": 1.91, "share_of_its_oxygens_on_Si": 0.4, "share_of_its_oxygens_on_Hf": 0.4}}, "Si_O_Si_bridges": 43, "oxygens_on_one_Si": 11, "O_O_bonds": 0}, "structure_from_the_learned_potentials": {"cell_angstrom": [10.5, 10.5, 30.0], "elements": "Si O O Si Si Si Si O O Si Si O Si O O O O O O Si O O Si O O O O Si O Si O Si O O O O O O Si O O O Si O Si O Si Si O Si O Si Si O O Si O O O O O O O Si O Si O O O O O O O O O Hf Hf Hf O O O Hf O Hf O Hf O Hf Hf Hf O O O Hf O O Hf Hf O O Hf Hf O O O Hf O O Hf O O Hf O O O O O Hf Hf O O Hf O O Hf O O Hf Hf O O O O O O O O O O O Hf O O O Nb Ge O Nb O O O O O Nb O O O O O O Ge O O O Ge O O Ge O Nb", "tags": "00011000001101010111011001100101111101110100111110001101111001001010101012121222221222212211211211212121112211121121212211221222211121121121112211111111111111111111111111", "positions_angstrom": [[0.76, 0.581, 6.153], [4.452, 4.374, 8.319], [8.65, 3.185, 7.042], [9.426, 5.607, 15.465], [9.551, 3.795, 10.723], [4.683, 7.5, 6.853], [5.706, 1.906, 6.246], [0.191, 9.733, 6.86], [2.17, 0.05, 5.501], [8.631, 1.666, 6.453], [7.38, 7.238, 11.084], [4.637, 6.672, 10.54], [9.533, 9.768, 8.003], [0.752, 6.565, 12.535], [4.379, 6.017, 6.24], [0.461, 3.327, 11.365], [1.183, 1.844, 7.079], [1.188, 0.916, 10.457], [8.882, 7.398, 11.706], [8.187, 1.522, 11.832], [5.341, 3.475, 5.981], [5.424, 10.13, 9.804], [4.995, 5.416, 11.7], [3.704, 10.429, 7.756], [3.813, 7.754, 8.209], [2.973, 10.407, 11.963], [0.652, 9.246, 11.874], [9.352, 4.511, 7.646], [2.787, 3.875, 6.342], [1.346, 3.101, 12.697], [4.206, 8.718, 5.862], [9.68, 6.242, 12.465], [10.102, 9.75, 9.48], [8.085, 2.209, 13.277], [9.103, 4.936, 11.718], [6.645, 0.93, 11.714], [7.197, 1.58, 5.703], [7.077, 8.824, 11.101], [3.209, 4.435, 9.399], [6.492, 6.217, 11.935], [8.646, 0.603, 7.696], [3.901, 4.351, 10.833], [1.56, 3.396, 7.29], [2.054, 3.38, 8.835], [3.406, 7.141, 9.645], [2.272, 0.26, 15.067], [2.215, 8.919, 11.872], [2.671, 1.231, 11.012], [2.589, 8.277, 10.46], [7.62, 7.162, 8.001], [9.89, 1.242, 5.46], [4.726, 0.668, 8.786], [6.005, 9.948, 11.329], [2.668, 2.365, 12.145], [8.622, 8.436, 7.998], [0.035, 10.344, 10.882], [7.317, 6.775, 9.525], [3.769, 1.482, 9.866], [4.096, 5.902, 13.014], [9.582, 4.357, 9.242], [0.354, 4.46, 7.011], [2.752, 8.344, 13.28], [4.675, 0.869, 5.526], [4.265, 4.461, 6.695], [9.286, 0.384, 11.72], [3.661, 10.243, 6.131], [2.439, 5.879, 9.301], [8.454, 5.859, 7.417], [0.51, 2.104, 13.731], [5.608, 1.663, 7.863], [8.468, 2.592, 10.666], [6.298, 7.531, 7.114], [2.336, 1.512, 20.526], [6.543, 1.613, 24.538], [4.274, 9.504, 15.819], [5.104, 1.612, 23.012], [6.203, 1.583, 18.986], [10.36, 5.107, 23.008], [6.217, 10.36, 22.725], [8.987, 5.106, 24.476], [3.691, 6.867, 22.532], [10.355, 1.611, 23.009], [10.125, 1.648, 20.786], [5.102, 8.613, 23.018], [3.689, 10.365, 22.529], [7.69, 10.36, 24.11], [8.949, 3.351, 22.524], [3.544, 3.259, 20.467], [7.693, 6.859, 24.11], [7.693, 3.356, 24.108], [4.742, 5.105, 20.884], [2.344, 8.699, 20.181], [3.731, 8.617, 24.49], [0.858, 8.441, 18.818], [10.111, 5.288, 20.78], [8.943, 6.861, 22.525], [8.255, 7.54, 17.112], [9.013, 10.41, 20.342], [1.291, 8.612, 24.537], [4.695, 6.893, 19.077], [2.44, 6.861, 24.114], [8.746, 3.394, 20.382], [6.226, 3.36, 22.716], [9.979, 6.879, 16.233], [6.438, 8.597, 17.473], [3.604, 10.382, 20.371], [0.976, 3.359, 22.717], [6.548, 5.107, 24.538], [1.055, 1.728, 18.959], [5.188, 9.511, 12.668], [2.793, 0.487, 18.23], [2.442, 3.359, 24.111], [4.721, 8.571, 20.933], [1.558, 6.46, 19.102], [0.969, 6.861, 22.724], [8.462, 9.285, 16.153], [0.967, 10.362, 22.723], [8.661, 6.928, 20.441], [2.438, 10.362, 24.114], [8.983, 8.611, 24.48], [10.029, 4.125, 15.718], [5.944, 5.094, 19.232], [3.733, 1.612, 24.486], [3.698, 3.358, 22.528], [6.141, 2.62, 13.552], [6.218, 6.862, 22.726], [1.296, 5.109, 24.537], [10.354, 8.612, 23.01], [5.109, 5.109, 23.013], [8.862, 1.402, 15.994], [8.011, 0.247, 18.59], [10.046, 8.588, 20.883], [8.939, 10.362, 22.523], [6.293, 1.124, 16.981], [4.852, 1.54, 20.875], [6.543, 8.61, 24.54], [9.512, 7.59, 18.673], [7.569, 5.023, 20.6], [1.29, 1.615, 24.538], [7.583, 1.761, 20.465], [3.253, 6.822, 20.5], [0.107, 10.371, 18.995], [3.736, 5.11, 24.482], [8.983, 1.606, 24.483], [3.936, 10.093, 14.052], [1.032, 4.825, 19.635], [2.345, 6.422, 15.362], [5.967, 8.404, 19.226], [7.25, 6.725, 18.88], [9.125, 5.94, 13.957], [0.948, 1.922, 16.892], [10.286, 3.55, 19.025], [7.935, 5.588, 16.257], [10.375, 2.298, 15.488], [4.992, 3.231, 19.062], [2.278, 4.984, 20.948], [5.52, 5.173, 17.279], [7.402, 3.53, 18.297], [2.196, 3.558, 18.937], [5.673, 3.991, 12.38], [2.744, 10.106, 16.642], [4.715, 1.239, 14.008], [6.584, 3.356, 15.288], [1.734, 4.348, 13.593], [6.816, 4.229, 16.696], [1.751, 8.774, 17.143], [5.234, 10.231, 19.126], [7.772, 0.226, 16.814], [7.484, 8.719, 20.42], [2.371, 6.216, 13.663]]}, "structure_after_r2SCAN": {"cell_angstrom": [10.5, 10.5, 30.0], "elements": "Si O O Si Si Si Si O O Si Si O Si O O O O O O Si O O Si O O O O Si O Si O Si O O O O O O Si O O O Si O Si O Si Si O Si O Si Si O O Si O O O O O O O Si O Si O O O O O O O O O Hf Hf Hf O O O Hf O Hf O Hf O Hf Hf Hf O O O Hf O O Hf Hf O O Hf Hf O O O Hf O O Hf O O Hf O O O O O Hf Hf O O Hf O O Hf O O Hf Hf O O O O O O O O O O O Hf O O O Nb Ge O Nb O O O O O Nb O O O O O O Ge O O O Ge O O Ge O Nb", "tags": "00011000001101010111011001100101111101110100111110001101111001001010101012121222221222212211211211212121112211121121212211221222211121121121112211111111111111111111111111", "positions_angstrom": [[0.76, 0.581, 6.153], [4.452, 4.374, 8.319], [8.65, 3.185, 7.042], [9.205, 5.854, 15.275], [9.704, 3.822, 10.731], [4.683, 7.5, 6.853], [5.706, 1.906, 6.246], [0.191, 9.733, 6.86], [2.17, 0.05, 5.501], [8.631, 1.666, 6.453], [7.414, 7.232, 11.011], [4.581, 6.704, 10.593], [9.533, 9.768, 8.003], [0.89, 6.514, 12.382], [4.379, 6.017, 6.24], [0.717, 3.5, 11.209], [1.183, 1.844, 7.079], [1.152, 0.916, 10.535], [9.015, 7.248, 11.326], [8.316, 1.501, 11.888], [5.341, 3.475, 5.981], [5.503, 10.168, 9.801], [5.015, 5.429, 11.674], [3.704, 10.429, 7.756], [3.813, 7.754, 8.209], [2.986, 10.34, 11.918], [0.664, 9.188, 11.887], [9.352, 4.511, 7.646], [2.787, 3.875, 6.342], [1.403, 3.133, 12.634], [4.206, 8.718, 5.862], [9.801, 6.289, 12.329], [10.078, 9.773, 9.496], [8.162, 2.226, 13.333], [9.246, 4.812, 11.917], [6.755, 0.959, 11.722], [7.197, 1.58, 5.703], [7.194, 8.837, 11.136], [3.198, 4.433, 9.393], [6.528, 6.258, 11.913], [8.646, 0.603, 7.696], [3.839, 4.377, 10.853], [1.56, 3.396, 7.29], [2.054, 3.38, 8.835], [3.383, 7.134, 9.623], [2.212, 0.421, 14.673], [2.222, 8.846, 11.834], [2.662, 1.197, 11.023], [2.541, 8.284, 10.384], [7.62, 7.162, 8.001], [9.89, 1.242, 5.46], [4.726, 0.668, 8.786], [6.102, 9.962, 11.306], [2.71, 2.291, 12.196], [8.622, 8.436, 7.998], [0.032, 10.295, 10.915], [7.185, 6.781, 9.482], [3.754, 1.448, 9.875], [4.217, 5.801, 13.089], [9.582, 4.357, 9.242], [0.354, 4.46, 7.011], [2.827, 8.268, 13.207], [4.675, 0.869, 5.526], [4.265, 4.461, 6.695], [9.306, 0.276, 11.835], [3.661, 10.243, 6.131], [2.431, 5.874, 9.27], [8.454, 5.859, 7.417], [0.332, 2.193, 13.488], [5.608, 1.663, 7.863], [8.72, 2.532, 10.74], [6.298, 7.531, 7.114], [1.891, 1.803, 20.153], [6.066, 1.901, 24.229], [4.003, 9.574, 15.75], [4.628, 1.9, 22.703], [5.781, 1.854, 18.682], [9.884, 5.395, 22.699], [5.741, 10.649, 22.416], [8.511, 5.394, 24.167], [3.215, 7.155, 22.224], [9.878, 1.899, 22.7], [9.665, 1.938, 20.488], [4.626, 8.901, 22.709], [3.213, 10.653, 22.221], [7.214, 10.648, 23.801], [8.473, 3.64, 22.216], [3.104, 3.541, 20.14], [7.216, 7.148, 23.801], [7.217, 3.645, 23.799], [4.294, 5.404, 20.56], [1.928, 8.972, 19.779], [3.255, 8.905, 24.181], [0.448, 8.706, 18.397], [9.679, 5.578, 20.445], [8.466, 7.15, 22.217], [7.854, 7.77, 16.813], [8.65, 10.677, 20.04], [0.814, 8.9, 24.228], [4.302, 7.184, 18.762], [1.964, 7.15, 23.806], [8.305, 3.668, 20.042], [5.75, 3.648, 22.408], [9.707, 6.932, 16.333], [6.174, 9.024, 17.269], [3.138, 10.671, 20.046], [0.5, 3.647, 22.408], [6.072, 5.396, 24.229], [0.656, 2.009, 18.525], [5.24, 9.528, 12.61], [2.429, 0.767, 17.886], [1.966, 3.647, 23.802], [4.257, 8.837, 20.633], [1.126, 6.744, 18.782], [0.493, 7.149, 22.415], [8.095, 9.472, 15.82], [0.491, 10.651, 22.415], [8.252, 7.215, 20.133], [1.962, 10.651, 23.805], [8.507, 8.9, 24.172], [9.628, 4.3, 15.341], [5.531, 5.373, 18.91], [3.257, 1.9, 24.177], [3.222, 3.646, 22.22], [6.127, 2.617, 13.375], [5.742, 7.15, 22.418], [0.82, 5.397, 24.228], [9.878, 8.9, 22.701], [4.633, 5.397, 22.704], [8.449, 1.584, 15.894], [7.618, 0.493, 18.348], [9.62, 8.862, 20.62], [8.463, 10.65, 22.214], [5.882, 1.327, 16.732], [4.389, 1.832, 20.571], [6.067, 8.899, 24.231], [9.008, 8.098, 18.413], [7.131, 5.311, 20.298], [0.814, 1.903, 24.23], [7.129, 2.068, 20.164], [2.823, 7.101, 20.172], [-0.238, 10.649, 18.725], [3.26, 5.398, 24.173], [8.507, 1.894, 24.174], [3.918, 10.121, 13.928], [0.607, 5.098, 19.29], [2.276, 6.448, 15.309], [5.564, 8.691, 18.973], [6.85, 6.995, 18.552], [9.201, 6.488, 13.826], [0.505, 2.104, 16.472], [9.882, 3.819, 18.698], [7.595, 5.877, 15.825], [9.865, 2.454, 15.08], [4.585, 3.522, 18.758], [1.828, 5.256, 20.628], [5.205, 5.462, 16.93], [7.04, 3.839, 18.015], [1.795, 3.857, 18.583], [5.782, 3.963, 12.143], [2.449, 10.345, 16.32], [4.76, 1.246, 13.908], [6.381, 3.519, 15.053], [1.791, 4.313, 13.619], [6.522, 4.525, 16.381], [1.285, 9.114, 16.722], [4.814, 10.504, 18.881], [7.334, 0.36, 16.579], [7.014, 8.943, 20.212], [2.444, 6.166, 13.63]]}, "run_times": ["melt and quench of 2 cells with the learned potential PET-MAD, 64 runs (170 atoms): 2,487 to 5,472 s each on 4 vCPUs (AMD EPYC, Intel Xeon).", "r²SCAN relaxation, 128 runs (170 atoms): 121 to 1,749 s each on 16 vCPUs (AMD EPYC, Intel Xeon).", "HSE06 single point, 4 runs (170 atoms): 461 to 986 s each on 16 vCPUs (AMD EPYC, Intel Xeon)."]}